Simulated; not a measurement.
{"formula": "Ba2YInS5", "space_group": "Cmc2_1", "property": "band gap under pressure", "method": {"name": "r²SCAN+rVV10, from cells of slightly less and more volume with the shape and atoms relaxed, at 0 K", "program": "dft", "known_error": "In our tests of r²SCAN on nine mostly stiff crystals without moments, the gap's dE/d ln V was on average 1.0 eV from the measured one and its dE/dP 7 meV per GPa, though a soft crystal's error per GPa can be many times that."}, "notes": ["The remaining notes are on the crystal's structure and ground state.", "The gap in r²SCAN+rVV10 is typically 20 to 30% too narrow, by our tests."], "caution": "Some of these results are doubtful; see the notes after them.", "structure": {"cell": {"a": 4.12, "b": 17.97, "c": 12.887}, "sites": [["Ba", "4a", 0, 0.115, 0], ["Ba", "4a", 0, 0.1343, 0.3705], ["Y", "4a", 0, 0.2121, 0.6645], ["In", "4a", 0, 0.4518, 0.2411], ["S", "4a", 0, 0.0508, 0.6323], ["S", "4a", 0, 0.2893, 0.0269], ["S", "4a", 0, 0.3154, 0.3087], ["S", "4a", 0, 0.3581, 0.6821], ["S", "4a", 0, 0.4944, 0.9116]], "relaxed_in": "r²SCAN+rVV10", "starting_structure": "a calculated one from the Alexandria database"}, "values": {"gap_slope_with_pressure_meV_per_GPa": -14.0, "gap_slope_with_log_volume_eV": 0.6, "least_direct_gap_slope_with_log_volume_eV": 0.6, "hydrostatic_bulk_modulus_GPa": 42.9}, "ground_state": {"method": "r²SCAN+rVV10", "program": "dft", "energy_above_hull_meV_per_atom": 5, "band_gap_eV": 2.14, "magnetic_order": "none"}, "notes_on_the_results": {"notes": ["With 2% less and more volume (steps of 0.02 in ln V), and the shape and atoms relaxed, the pressure changes by +0.89 and −0.83 GPa, which is a bulk modulus of 42.9 GPa. Each 1% of volume changes a by 0.18%, b by 0.53% and c by 0.28%.", "The r²SCAN+rVV10 gap changes by −10 meV when squeezed and by +14 meV when stretched, so dE/d ln V is 0.60 eV and dE/dP is −14.0 meV per GPa.", "The gap stays direct, so the least direct gap has nearly the same slope.", "A slope of under 1 eV in the volume is within the method's error, so even its sign is unsure."]}, "run_times": {"this_property": ["r²SCAN+rVV10 relaxation in a fixed cell, 8 runs (18 atoms, 120 k-points): from 30 s (3 steps) to 86 s (6 steps) on 16 vCPUs (AMD EPYC), summing to 7.2 min.", "r²SCAN+rVV10 single point with band energies, 3 runs (18 atoms, bands at 54 k-points): from 18 s to 35 s (both of those: 20 k-points) on 16 vCPUs (AMD EPYC), summing to 72 s.", "Together these used 2.2 vCPU-hours."]}}